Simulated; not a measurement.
{"formula": "CsCuPuTe3", "space_group": "Cmcm", "property": "electric field gradients and quadrupole couplings", "method": {"name": "r²SCAN+rVV10", "program": "dft", "known_error": "In our tests on 74 crystals, none a known magnet or with a U, 83 quadrupole couplings lay typically 10% from the measured ones, but small ones can be far off, and in four salts with nearly degenerate d orbitals Fe's Mössbauer splittings were mostly 1.6 to 3 times too large."}, "notes": ["The gradients are for atoms at rest. Vzz is the tensor's principal value of largest size. A coupling is the size of eQVzz/h, for the isotope's tabulated quadrupole moment Q (Stone, IAEA, INDC(NDS)-0833, 2021). A site's number counts its element's sites in the structure's order.", "Spin–orbit coupling is left out, which can move the gradients at and beside Pu and Te. In our tests it moved some heavy elements' by next to nothing, and Bi's in Bi₂Se₃ by over half.", "The gradients are those of the magnetic state, whose order, uneven filling of the orbitals or slight distortion can give a site a gradient or an asymmetry that the structure's symmetry forbids. Where it makes a site's atoms differ, the largest is given. An NQR line leaves out the hyperfine field of that order, which would split it.", "The remaining notes are on the crystal's structure and ground state.", "A partly filled 5f shell has several states in r²SCAN, and a calculation can end in one that is up to 0.1 eV per atom above the lowest, with another gap and another ranking of the magnetic orders.", "The ground state's band edges weren't searched for again with spin–orbit coupling, so its gap with that may be too wide. The ground state's two gaps alone don't show whether spin–orbit coupling has inverted the bands.", "r²SCAN+rVV10 can choose the wrong magnetic order, or give one to a crystal that really has none."], "caution": "Some of these results are doubtful; see the notes after them.", "structure": {"cell": {"a": 4.388, "b": 16.599, "c": 11.419}, "sites": [["Cs", "4c", 0, 0.2574, 0.25], ["Cu", "4c", 0, 0.5346, 0.25], ["Pu", "4a", 0, 0, 0], ["Te", "4c", 0, 0.9425, 0.25], ["Te", "8f", 0, 0.3788, 0.5603]], "relaxed_in": "r²SCAN+rVV10", "starting_structure": "a calculated one from the Alexandria database"}, "values": {"sites": {"Cs": {"Vzz_1e21_V_per_m2": 3.93, "asymmetry": 0.76, "isotope": "133Cs", "quadrupole_coupling_size_MHz": 0.326, "highest_NQR_line_MHz": 0.065}, "Cu": {"Vzz_1e21_V_per_m2": 0.146, "asymmetry": 0.37, "Vzz_axis": "along c", "isotope": "63Cu", "quadrupole_coupling_size_MHz": 0.779, "highest_NQR_line_MHz": 0.399}, "Pu": {"Vzz_1e21_V_per_m2": null}, "Te1": {"Vzz_1e21_V_per_m2": 16.2, "asymmetry": 0.58}, "Te2": {"Vzz_1e21_V_per_m2": 12.6, "asymmetry": 0.18}}}, "ground_state": {"method": "r²SCAN+rVV10", "program": "dft", "energy_above_hull_meV_per_atom": 0, "magnetic_order": "antiferromagnetic"}, "notes_on_the_results": {"notes": ["In 10²¹ V/m², Vzz comes out as −11.1 (asymmetry 0.81) at Pu. That isn't given as a value, since the f shell may be partly filled, and this calculation can't be relied on for which of its orbitals are filled.", "By Löwdin's projections, Cu's d orbitals hold 9.76 electrons, and dxy + dx²−y² − (dxz + dyz)/2 − dz² is +0.04, with z along the axis of Vzz. These counts move charge from anions to cations, so they compare only between sites with like neighbours, and to about 0.03 electron. A positive imbalance makes Vzz more positive, but uneven p orbitals, which aren't counted, often outweigh it.", "Where the asymmetry is near 1, Vzz's sign and axis say little.", "The remaining notes are on the crystal's structure and ground state.", "The ground state's moments on plutonium are the spins alone, without the orbital moments that spin–orbit coupling brings. The real moments on plutonium, and their order, may be quite different, or they may vanish.", "In r²SCAN+rVV10, a gap as narrow as this crystal's is often half the real one, or less."]}, "run_times": {"this_property": ["r²SCAN+rVV10 single point with electric field gradients (24 atoms, 60 k-points, spin-polarised): 2.5 min on 16 vCPUs (Intel Xeon).", "r²SCAN+rVV10 single point (24 atoms, 60 k-points, spin-polarised): 2.2 min on 16 vCPUs (Intel Xeon).", "Together these used 74 vCPU-minutes."]}}